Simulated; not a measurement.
{"formula": "Al4SnO7", "space_group": "Pmn2_1", "property": "elastic stiffness", "method": {"name": "r²SCAN, from the stresses under strains of about 1% with the atoms relaxed, at 0 K", "program": "dft", "known_error": "In our tests of r²SCAN on semiconductors and insulators without moments, the bulk modulus was typically 6% from the measured one (167 crystals), and the shear modulus 4%, mostly too high (57)."}, "notes": ["The constants are the independent ones, in Voigt's notation, with x along a and y in the plane of a and b.", "The first three moduli are a polycrystal's, as Hill's means of Reuss's and Voigt's bounds, and they give the sound speeds and the Debye temperature. The hydrostatic bulk modulus is a single crystal's, in the limit of zero pressure. The minimum conductivity is Cahill's estimate of what vibrations alone would carry in the same solid fully disordered, at high temperature, and isn't the crystal's.", "An elastically stable crystal can still have unstable vibrations.", "The values leave out spin–orbit coupling.", "The remaining notes are on the crystal's structure and ground state.", "The gap in r²SCAN is typically 20 to 30% too narrow, by our tests."], "structure": {"cell": {"a": 12.64, "b": 5.177, "c": 4.966}, "sites": [["Al", "4b", 0.1207, 0.1699, 0], ["Al", "4b", 0.2443, 0.6732, 0.0139], ["Sn", "2a", 0, 0.6663, 0.3401], ["O", "2a", 0, 0.3104, 0.1005], ["O", "4b", 0.1237, 0.8375, 0.0835], ["O", "4b", 0.1479, 0.1957, 0.6646], ["O", "4b", 0.2199, 0.3643, 0.1676]], "relaxed_in": "r²SCAN", "starting_structure": "a calculated one from the Alexandria database"}, "values": {"bulk_modulus_GPa": 53.4, "shear_modulus_GPa": 37.4, "young_modulus_GPa": 91.0, "poisson_ratio": 0.22, "elastically_stable": true, "elastic_constants_GPa": {"C11": 128, "C12": 36.8, "C13": 11.8, "C22": 140, "C23": 20.0, "C33": 90.7, "C44": 23.0, "C55": 30.1, "C66": 46.5}, "density_g_per_cm3": 3.46, "hydrostatic_bulk_modulus_GPa": 51.7, "bulk_modulus_bounds_GPa": [51.7, 55.2], "shear_modulus_bounds_GPa": [35.5, 39.3], "universal_anisotropy_index": 0.6, "bulk_over_shear_modulus": 1.43, "young_moduli_along_x_y_z_GPa": [118, 127, 87.5], "linear_compressibilities_along_x_y_z_per_TPa": [5.71, 4.29, 9.34], "longitudinal_sound_speed_km_per_s": 5.46, "transverse_sound_speed_km_per_s": 3.29, "mean_sound_speed_km_per_s": 3.64, "debye_temperature_K": 454, "minimum_lattice_thermal_conductivity_W_per_m_K": 1.2}, "ground_state": {"method": "r²SCAN", "program": "dft", "energy_above_hull_meV_per_atom": 110, "magnetic_order": "none"}, "run_times": {"this_property": ["r²SCAN relaxation in a fixed cell for the elastic constants, 7 runs (24 atoms, 60 k-points): from 14 s to 27 s (both of those: 5 steps) on 16 vCPUs (AMD EPYC), summing to 2.5 min."]}}